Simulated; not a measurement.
{"formula": "SrCo2Si2", "space_group": "Cmcm", "property": "Bader charges", "method": {"name": "r²SCAN, with Bader's analysis of the density", "program": "our DFT code", "known_error": "In our tests on over 100 crystals, our DFT code's and VASP's mean charges of an element differed by 0.01 e in the median, and by about 0.3 e at most, in perchlorates, where our DFT code's match a calculation with all the electrons."}, "notes": ["A Bader charge is not an oxidation state: in a salt it's usually smaller, and in an alloy it also counts how the atoms share the space.", "Our own script averages the atoms' charges, and gives any maximum of the density on a bond between two like atoms of a non-metal or metalloid to those atoms.", "Electrons between the atoms, as in an electride, count as an atom's unless the density has a maximum there.", "The remaining notes are on the crystal's structure and ground state.", "r²SCAN puts the magnetic metals Cr, Fe and Co too low in energy beside many of their compounds, so one that has been made can seem unstable, most of all where that element is among its competing phases."], "caution": "The crystal's structure or ground state is in some doubt; see the notes after the results.", "values": {"mean_charges_e": {"Sr": 1.41, "Co": -0.7, "Si": 0.0}, "mean_basin_volumes_Å3": {"Sr": 19.7, "Co": 16.6, "Si": 19.4}}, "structure": {"cell": {"a": 6.564, "b": 5.33, "c": 10.484}, "sites": [["Sr", "4c", 0, 0.2086, 0.25], ["Co", "8e", 0.2124, 0, 0], ["Si", "8f", 0, 0.3033, 0.5578]], "relaxed_in": "r²SCAN", "starting_structure": "a calculated one from the Alexandria database"}, "ground_state": {"method": "r²SCAN", "program": "our DFT code", "energy_above_hull_meV_per_atom": 75, "magnetic_order": "antiferromagnetic"}, "notes_on_the_results": {"notes": ["The remaining notes are on the crystal's structure and ground state.", "The crystal lies 75 meV per atom above another structure of this formula, one from the Materials Project in space group I4/mmm.", "DFT often gives a metal weak moments that the real one lacks, so this one's may not be real."]}, "run_times": {"this_property": ["Our DFT code, r²SCAN single point with Bader charges (10 atoms, 512 k-points, spin-polarised): 52 s on 16 vCPUs (Intel Xeon)."]}}